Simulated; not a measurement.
{"material": "amorphous SiO₂/largely crystalline HfO₂ with an oxide layer of 75% Tm and 25% In", "family": "dipole layers between amorphous silica and largely crystalline hafnia", "design": {"dopant": "Tm", "codopant": "In", "share": 25}, "added_cations_1e14_per_cm2": {"In": 1.81, "Tm": 5.44}, "method": "Learned potentials made this structure. NEP89 quenched the two films, and PET-MAD relaxed them, and then, with every mass set to 25 u, melted the middle of the stack at 5000 K, held it at 3200 K for 4.5 ps, cooled it to 1400 K in 9 ps and then to 100 K, and relaxed it. r²SCAN in our DFT code at 500 eV (PAW, Γ point, dipole correction) then relaxed it for up to 12 steps, towards 0.12 eV/Å. Atoms tagged 0 stayed where the potentials put them, and those tagged 2 moved as one body. The undoped stacks' and crystalline oxides' values were calculated beforehand in our DFT code, with the same PAW files. A threshold shift is the vacuum step of a blank, which is the same stack with a layer of HfO₂, less this stack's. The learned potential is poor for open 4f shells, so it melted Lu in place of Tm, and only the DFT relaxation tells the two apart. There Tm is trivalent, with its 4f electrons held in the core, so their levels are left out of the gap.", "check_against_measurements": "This method missed its check: for six elements, differences between mean shifts were 0.32 V off, where 0.25 was allowed and predicting no change gives 0.44. That supports a large change's direction, and not its size. The other quantities are unchecked. No measured shift was compared for In. No measured shift was compared for Tm.", "limits": "There is no silicon channel, gate metal or fixed charge, and the layer was put at the interface by hand. The potentials have no explicit long-range electrostatics. PET-MAD's energies favour large dipoles more than r²SCAN's do, so it probably exaggerates differences between layers. The slab's free faces can set its gap. The melt's height is fixed by an assumed volume for each oxide, which the added thickness mostly repeats.", "note": "This is one small glass. Its step scatters from glass to glass by 0.6 to 1.2 V, depending on the layer, so only the mean of many is a prediction. A state's shares are as our DFT code divides it among the atoms, and another division would give other shares.", "caution": "Some of these results are doubtful; see the notes after them.", "zero_of_the_shifts": "The blank only adds HfO₂ to HfO₂, which should shift nothing, yet its vacuum step lies 0.26 ± 0.05 V from that of the stack with no layer, for an unknown cause. So the zero of these shifts is unsure by about that much, and those from the blank were mostly more negative than the measured ones. This layer's mean shift is negative from the blank and positive from the stack with no layer, so the calculation doesn't show which way it moves a threshold.", "threshold_shift_of_all_cells_V": {"mean": -0.171, "standard_error": 0.075, "cells": 128, "mean_from_the_stack_with_no_layer": 0.094}, "r2SCAN": {"vacuum_step_hafnia_less_silica_eV": -1.963, "slab_gap_eV": 3.627, "highest_filled_state_shares": {"O": 0.94, "Si": 0.04, "Hf": 0.0, "Tm": 0.01, "In": 0.0}, "lowest_empty_state_shares": {"O": 0.54, "Si": 0.0, "Hf": 0.38, "Tm": 0.01, "In": 0.06}, "threshold_shift_V": 0.138, "largest_force_left_eV_per_angstrom": 0.094, "dopants": {"In": {"effective_coordination_number": 4.83, "oxygen_bond_angstrom": 2.119, "share_of_its_oxygens_on_Si": 0.1, "share_of_its_oxygens_on_Hf": 0.8}, "Tm": {"effective_coordination_number": 5.31, "oxygen_bond_angstrom": 2.202, "share_of_its_oxygens_on_Si": 0.48, "share_of_its_oxygens_on_Hf": 0.6}}, "Si_O_Si_bridges": 42, "oxygens_on_one_Si": 12, "O_O_bonds": 0}, "structure_from_the_learned_potentials": {"cell_angstrom": [10.5, 10.5, 29.0], "elements": "O Si O O O O O O Si Si O O O Si O O O Si O O Si O O O Si Si O Si Si Si Si O O O O O O Si Si O Si O Si O O O O O Si Si O O O Si O O O Si O O Si O Si O O Si Si O O O O O Hf O O O Hf O O O O O O O O O Hf O Hf O O O O O O O Hf O O O O O Hf O Hf O O O Hf O Hf Hf Hf O O O Hf O Hf Hf O O O Hf Hf O Hf O Hf O O Hf O O O Hf O Hf Hf Hf O Hf O O O Tm O O In O Tm O O Tm Tm Tm O O O O Tm O O In", "tags": "11000011000111110101000110110001100010001001010111000100100101010110100021211122221122221212212211122111121222221212111121122122212211111212211111111111111111111111", "positions_angstrom": [[1.331, 2.055, 12.685], [0.763, 1.15, 9.346], [7.84, 9.416, 5.704], [8.157, 5.403, 7.493], [1.144, 0.239, 5.95], [3.814, 4.537, 5.691], [7.408, 8.799, 10.298], [6.98, 0.91, 9.644], [5.002, 1.686, 6.226], [2.759, 5.348, 6.654], [5.724, 2.92, 5.48], [4.079, 1.748, 12.138], [5.038, 10.005, 10.446], [4.765, 0.171, 11.919], [8.119, 4.134, 12.167], [0.985, 2.871, 16.27], [7.448, 3.324, 9.001], [7.307, 4.822, 13.488], [1.737, 1.59, 8.072], [6.064, 0.35, 12.827], [8.158, 5.497, 5.865], [0.932, 2.723, 5.752], [3.029, 6.828, 6.072], [9.23, 5.041, 9.818], [9.253, 5.028, 11.407], [9.995, 9.21, 8.756], [9.97, 8.318, 10.068], [1.072, 3.081, 11.461], [6.322, 9.556, 6.27], [4.019, 7.942, 6.688], [8.679, 4.283, 8.543], [5.15, 5.823, 10.146], [6.382, 5.908, 12.7], [1.177, 5.092, 6.552], [6.14, 9.698, 7.888], [0.122, 8.522, 5.707], [1.438, 0.175, 10.414], [4.744, 5.787, 8.55], [5.435, 4.437, 5.935], [9.903, 0.354, 8.805], [4.977, 5.874, 11.846], [5.652, 0.36, 5.609], [0.051, 3.935, 6.33], [4.446, 4.358, 12.18], [9.838, 3.474, 7.725], [5.109, 2.849, 10.088], [8.956, 8.503, 7.743], [8.621, 0.077, 14.709], [8.302, 9.058, 15.116], [6.251, 2.26, 9.102], [4.578, 7.365, 8.124], [5.369, 8.294, 5.856], [9.338, 4.465, 5.376], [8.756, 8.294, 11.125], [8.583, 6.984, 5.465], [2.973, 9.179, 6.597], [0.215, 2.448, 10.215], [1.333, 9.26, 6.554], [5.412, 1.902, 7.771], [2.52, 3.437, 10.781], [9.041, 8.372, 6.122], [6.302, 1.463, 15.892], [1.845, 1.586, 6.453], [4.061, 7.014, 12.473], [5.596, 4.886, 7.497], [4.03, 3.131, 11.246], [6.404, 9.89, 9.525], [3.397, 1.702, 6.043], [9.32, 9.224, 12.295], [3.217, 5.222, 8.236], [0.969, 8.95, 8.111], [6.674, 5.241, 5.236], [6.461, 7.678, 23.338], [1.229, 9.546, 19.68], [10.417, 5.94, 23.711], [4.103, 5.916, 20.03], [0.116, 0.742, 19.382], [9.274, 2.365, 20.064], [2.359, 9.436, 23.758], [5.164, 9.427, 23.708], [2.677, 4.181, 21.934], [10.458, 4.192, 21.748], [3.983, 9.531, 20.052], [0.509, 5.978, 15.334], [2.36, 5.93, 23.752], [7.933, 0.682, 21.947], [6.459, 0.679, 23.334], [7.605, 9.432, 23.764], [10.247, 3.975, 19.592], [10.464, 0.683, 21.751], [9.353, 0.341, 17.869], [10.409, 2.443, 23.702], [2.683, 0.681, 21.943], [1.21, 8.199, 13.209], [5.214, 7.673, 21.749], [7.936, 7.686, 21.953], [3.04, 1.152, 14.112], [5.899, 2.491, 18.454], [6.487, 3.687, 14.331], [5.207, 4.178, 21.742], [2.353, 2.435, 23.753], [1.343, 0.301, 14.487], [5.042, 0.862, 19.57], [9.462, 7.624, 18.002], [2.641, 9.362, 18.121], [10.466, 7.697, 21.758], [3.864, 0.657, 17.901], [7.93, 4.187, 21.941], [3.798, 5.93, 22.225], [7.6, 2.432, 23.753], [9.048, 5.936, 22.237], [1.21, 4.184, 23.331], [2.492, 2.404, 17.403], [5.213, 0.674, 21.746], [1.562, 7.294, 18.496], [5.162, 5.923, 23.703], [8.076, 9.274, 18.348], [1.207, 2.705, 19.125], [0.595, 7.408, 16.652], [7.805, 5.755, 18.267], [5.158, 2.431, 23.7], [9.52, 4.606, 17.785], [6.452, 10.274, 18.729], [1.215, 7.686, 23.341], [1.21, 0.685, 23.336], [4.393, 8.462, 17.668], [3.799, 9.431, 22.23], [7.605, 5.929, 23.762], [9.043, 2.436, 22.228], [6.863, 4.866, 19.649], [10.415, 9.444, 23.722], [3.794, 2.432, 22.223], [3.96, 2.486, 20.169], [3.68, 2.374, 15.61], [9.222, 9.403, 20.08], [5.571, 3.217, 16.507], [9.837, 8.564, 15.561], [6.455, 4.18, 23.33], [0.089, 7.782, 19.733], [9.052, 9.436, 22.242], [2.684, 7.684, 21.946], [5.007, 4.15, 19.541], [9.556, 5.934, 20.077], [7.006, 7.545, 18.851], [8.972, 6.674, 11.72], [3.142, 8.302, 13.867], [1.397, 0.576, 17.656], [0.22, 4.472, 11.893], [5.052, 7.703, 19.523], [6.632, 4.881, 16.946], [7.323, 1.64, 14.068], [4.016, 10.105, 14.974], [8.57, 5.407, 14.348], [9.822, 7.217, 13.722], [10.311, 0.953, 15.857], [0.817, 10.138, 12.336], [9.113, 2.503, 14.993], [3.904, 3.882, 17.731], [7.846, 8.0, 14.063], [2.072, 8.601, 16.282], [5.384, 10.103, 16.549], [3.38, 10.008, 12.554], [7.336, 9.1, 16.433], [9.912, 4.223, 15.634]]}, "structure_after_r2SCAN": {"cell_angstrom": [10.5, 10.5, 29.0], "elements": "O Si O O O O O O Si Si O O O Si O O O Si O O Si O O O Si Si O Si Si Si Si O O O O O O Si Si O Si O Si O O O O O Si Si O O O Si O O O Si O O Si O Si O O Si Si O O O O O Hf O O O Hf O O O O O O O O O Hf O Hf O O O O O O O Hf O O O O O Hf O Hf O O O Hf O Hf Hf Hf O O O Hf O Hf Hf O O O Hf Hf O Hf O Hf O O Hf O O O Hf O Hf Hf Hf O Hf O O O Tm O O In O Tm O O Tm Tm Tm O O O O Tm O O In", "tags": "11000011000111110101000110110001100010001001010111000100100101010110100021211122221122221212212211122111121222221212111121122122212211111212211111111111111111111111", "positions_angstrom": [[1.398, 2.19, 12.658], [0.758, 1.163, 9.333], [7.84, 9.416, 5.704], [8.157, 5.403, 7.493], [1.144, 0.239, 5.95], [3.814, 4.537, 5.691], [7.362, 8.794, 10.268], [6.941, 0.917, 9.673], [5.002, 1.686, 6.226], [2.759, 5.348, 6.654], [5.724, 2.92, 5.48], [4.041, 1.761, 12.038], [4.965, 9.998, 10.374], [4.677, 0.159, 11.844], [8.061, 4.11, 12.1], [0.912, 2.861, 16.067], [7.448, 3.324, 9.001], [7.259, 4.847, 13.402], [1.737, 1.59, 8.072], [5.978, 0.302, 12.748], [8.158, 5.497, 5.865], [0.932, 2.723, 5.752], [3.029, 6.828, 6.072], [9.263, 5.038, 9.795], [9.212, 5.018, 11.376], [9.995, 9.21, 8.756], [9.958, 8.344, 10.084], [1.074, 3.154, 11.408], [6.322, 9.556, 6.27], [4.019, 7.942, 6.688], [8.679, 4.283, 8.543], [5.124, 5.835, 10.143], [6.351, 5.925, 12.614], [1.177, 5.092, 6.552], [6.14, 9.698, 7.888], [0.122, 8.522, 5.707], [1.473, 0.203, 10.377], [4.744, 5.787, 8.55], [5.435, 4.437, 5.935], [9.903, 0.354, 8.805], [4.92, 5.892, 11.822], [5.652, 0.36, 5.609], [0.051, 3.935, 6.33], [4.382, 4.375, 12.163], [9.838, 3.474, 7.725], [5.113, 2.919, 10.056], [8.956, 8.503, 7.743], [8.492, 0.092, 14.534], [8.208, 9.072, 14.954], [6.244, 2.272, 9.096], [4.578, 7.365, 8.124], [5.369, 8.294, 5.856], [9.338, 4.465, 5.376], [8.692, 8.278, 11.088], [8.583, 6.984, 5.465], [2.973, 9.179, 6.597], [0.199, 2.449, 10.22], [1.333, 9.26, 6.554], [5.412, 1.902, 7.771], [2.5, 3.501, 10.682], [9.041, 8.372, 6.122], [6.224, 1.543, 15.72], [1.845, 1.586, 6.453], [4.026, 7.031, 12.48], [5.596, 4.886, 7.497], [3.998, 3.17, 11.18], [6.364, 9.899, 9.512], [3.397, 1.702, 6.043], [9.26, 9.17, 12.285], [3.217, 5.222, 8.236], [0.969, 8.95, 8.111], [6.674, 5.241, 5.236], [6.373, 7.748, 23.144], [1.133, 9.613, 19.492], [10.329, 6.009, 23.518], [4.01, 5.979, 19.843], [0.018, 0.804, 19.187], [9.177, 2.421, 19.876], [2.271, 9.505, 23.565], [5.076, 9.497, 23.514], [2.59, 4.25, 21.741], [10.37, 4.261, 21.554], [3.884, 9.604, 19.859], [0.454, 6.001, 15.228], [2.272, 6.0, 23.559], [7.846, 0.751, 21.753], [6.372, 0.748, 23.141], [7.518, 9.502, 23.571], [10.137, 4.034, 19.405], [10.377, 0.752, 21.558], [9.258, 0.392, 17.686], [10.322, 2.513, 23.508], [2.596, 0.75, 21.75], [1.183, 8.135, 13.103], [5.127, 7.742, 21.556], [7.848, 7.755, 21.76], [2.91, 1.23, 13.943], [5.795, 2.563, 18.263], [6.403, 3.746, 14.242], [5.119, 4.247, 21.548], [2.266, 2.504, 23.56], [1.238, 0.28, 14.297], [4.949, 0.943, 19.38], [9.373, 7.694, 17.824], [2.553, 9.423, 17.938], [10.378, 7.766, 21.565], [3.772, 0.723, 17.724], [7.842, 4.256, 21.748], [3.71, 5.999, 22.031], [7.513, 2.502, 23.559], [8.96, 6.005, 22.044], [1.122, 4.254, 23.138], [2.42, 2.45, 17.23], [5.125, 0.744, 21.553], [1.479, 7.364, 18.333], [5.075, 5.993, 23.51], [7.977, 9.336, 18.181], [1.09, 2.771, 18.915], [0.516, 7.455, 16.499], [7.694, 5.823, 18.077], [5.071, 2.5, 23.507], [9.404, 4.646, 17.606], [6.361, 10.348, 18.553], [1.128, 7.755, 23.148], [1.123, 0.754, 23.142], [4.31, 8.532, 17.48], [3.712, 9.501, 22.036], [7.518, 5.998, 23.569], [8.956, 2.505, 22.034], [6.786, 4.926, 19.468], [10.328, 9.513, 23.529], [3.706, 2.501, 22.03], [3.862, 2.563, 19.976], [3.589, 2.438, 15.44], [9.131, 9.475, 19.9], [5.463, 3.29, 16.299], [9.766, 8.631, 15.404], [6.368, 4.249, 23.136], [-0.012, 7.849, 19.547], [8.964, 9.505, 22.048], [2.596, 7.753, 21.753], [4.919, 4.22, 19.33], [9.459, 6.004, 19.89], [6.917, 7.611, 18.692], [8.884, 6.657, 11.647], [3.079, 8.341, 13.873], [1.306, 0.612, 17.462], [0.185, 4.502, 11.883], [4.951, 7.766, 19.324], [6.467, 4.981, 16.801], [7.257, 1.694, 13.887], [3.895, 10.188, 14.871], [8.537, 5.404, 14.243], [9.781, 7.202, 13.617], [10.22, 0.932, 15.674], [0.778, 10.036, 12.234], [9.056, 2.513, 14.803], [3.785, 3.962, 17.551], [7.756, 7.94, 13.982], [2.011, 8.608, 16.092], [5.317, 10.195, 16.374], [3.279, 10.026, 12.465], [7.252, 9.148, 16.279], [9.868, 4.217, 15.49]]}, "notes_on_the_results": {"known_limit": "Where our DFT code holds a lanthanide's 4f shell in the core, it uses pslibrary's PAW files with an added f projector. That projector was set by agreement with VASP, so a repeat in VASP isn't wholly independent. "}, "run_times": ["melt and quench of 2 cells with the learned potential PET-MAD, 64 runs (164 atoms): 2,062 to 6,628 s each on 4 vCPUs (AMD EPYC, Intel Xeon).", "r²SCAN relaxation in our DFT code, 128 runs (164 atoms): 166 to 1,168 s each on 16 vCPUs (AMD EPYC, Intel Xeon).", "HSE06 single point in our DFT code, 4 runs (164 atoms): 522 to 1,091 s each on 16 vCPUs (AMD EPYC, Intel Xeon)."]}